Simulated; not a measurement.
{"formula": "BaNiRhP2", "space_group": "I-4m2", "property": "Bader charges", "method": {"name": "r²SCAN, with Bader's analysis of the density", "program": "our DFT code", "known_error": "In our tests on over 100 crystals, our DFT code's and VASP's mean charges of an element differed by 0.01 e in the median, and by about 0.3 e at most, in perchlorates, where our DFT code's match a calculation with all the electrons."}, "notes": ["A Bader charge is not an oxidation state: in a salt it's usually smaller, and in an alloy it also counts how the atoms share the space.", "Our own script averages the atoms' charges, and gives any maximum of the density on a bond between two like atoms of a non-metal or metalloid to those atoms.", "Electrons between the atoms, as in an electride, count as an atom's unless the density has a maximum there."], "structure": {"cell": {"a": 3.95, "c": 12.366}, "sites": [["Ba", "2a", 0, 0, 0], ["Ni", "2c", 0, 0.5, 0.25], ["Rh", "2d", 0, 0.5, 0.75], ["P", "4e", 0, 0, 0.3445]], "relaxed_in": "r²SCAN", "starting_structure": "a calculated one from the Open Quantum Materials Database"}, "values": {"mean_charges_e": {"Ba": 1.32, "Ni": 0.17, "Rh": -0.25, "P": -0.62}, "mean_basin_volumes_Å3": {"Ba": 25.6, "Ni": 12.4, "Rh": 17.3, "P": 20.6}}, "ground_state": {"method": "r²SCAN", "program": "our DFT code", "energy_above_hull_meV_per_atom": 40, "magnetic_order": "none"}, "run_times": {"this_property": ["Our DFT code, r²SCAN single point with Bader charges (5 atoms, 972 k-points): 27 s on 4 vCPUs (AMD EPYC)."]}}